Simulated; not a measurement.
{"formula": "Fr3Rb2Br5", "space_group": "C2/m", "property": "spin–orbit splittings at the band edges", "method": {"name": "r²SCAN with spin–orbit coupling", "program": "dft", "known_error": "In our tests on 11 semiconductors with no atom heavier than tellurium, r²SCAN's split-off energies were typically 5% under the measured ones (in Carrier and Wei, arXiv:cond-mat/0403409), while its gaps are usually too narrow, and its spin splittings have had only one test against measurement (Sakano et al., arXiv:1205.3005)."}, "notes": ["The bands, and so the gap, were made self-consistent with spin–orbit coupling, with no atom moved.", "The crystal has an inversion, which with time reversal keeps every level twofold, so no band's spins are split.", "Coordinates of k are in the reciprocal axes of the conventional cell.", "The remaining notes are on the crystal's structure and ground state.", "Nearly all the compounds of Fr from which the hull is built are copies of like elements' compounds, so a missing competing phase is likelier than usual.", "The gap of a halide in r²SCAN+rVV10 is typically 25 to 35% too narrow, by our tests.", "With spin–orbit coupling a gap in r²SCAN+rVV10 is usually too narrow, so it needn't be nearer the real one than the gap without."], "caution": "Some of these results are doubtful; see the notes after them.", "values": {"r²SCAN_gap_without_the_coupling_eV": 4.62, "r²SCAN_gap_with_the_coupling_eV": 4.41, "valence_top_at": "zone-boundary point k = (0.5, 0.5, 0)", "conduction_bottom_at": "Γ", "valence_spin_splitting_meV": 0, "valence_spin_splitting_coefficient_α_eV_Å": 0, "conduction_spin_splitting_meV": 0, "conduction_spin_splitting_coefficient_α_eV_Å": 0}, "structure": {"cell": {"a": 16.715, "b": 5.045, "c": 12.509, "beta": 119.87}, "sites": [["Fr", "2a", 0, 0, 0], ["Fr", "4i", 0.2092, 0, 0.7967], ["Rb", "4i", 0.4021, 0, 0.5926], ["Br", "2c", 0, 0, 0.5], ["Br", "4i", 0.1939, 0, 0.3195], ["Br", "4i", 0.4053, 0, 0.1162]], "relaxed_in": "r²SCAN+rVV10", "starting_structure": "a guess, made by putting other elements into another crystal's structure, with its cell estimated from like compounds, by learned potentials and a fit to DFT's volumes"}, "ground_state": {"method": "r²SCAN+rVV10", "program": "dft", "energy_above_hull_meV_per_atom": 41, "magnetic_order": "none"}, "notes_on_the_results": {"notes": ["Without the coupling, the valence edge at Γ has three levels within 29 meV. With it, the second pair of levels there lies 30 meV lower than the first, and the third 173 meV lower. The closest fit to one threefold level has a split-off energy of 157 meV. That doesn't count as a value, since without the coupling another level lies only 54 meV beyond them, and may be among those pairs.", "Without the coupling, the conduction edge isn't a threefold level that lies clear of the other bands, so it gets no split-off energy."]}, "run_times": {"this_property": ["r²SCAN single point, 2 runs (10 atoms): 16 s (20 k-points) and 47 s (108 k-points) on 4 vCPUs (Intel Xeon).", "r²SCAN single point with band energies (10 atoms, 20 k-points, bands at 61 k-points): 17 s on 16 vCPUs (Intel Xeon).", "r²SCAN single point with band energies (10 atoms, 20 k-points, bands at 35 k-points): 42 s on 4 vCPUs (Intel Xeon).", "r²SCAN+SOC single point with band energies (10 atoms, 20 k-points, with a search for the band edges over many further k-points): 14 min on 16 vCPUs (Intel Xeon).", "Together these used 3.9 vCPU-hours."]}}